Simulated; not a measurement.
{"formula": "PdF4", "space_group": "Fdd2", "property": "effective masses", "method": {"name": "r²SCAN without spin–orbit coupling or phonons, as the bare bands' conductivity masses, averaged over each edge's carriers at 300 K", "program": "The DFT code and BoltzTraP2 26.3.1"}, "notes": ["A carrier's mass is the harmonic mean over directions.", "The distance to the next band is the least at one k-point, among the states within 0.1 eV of the edge.", "Coordinates of k are in the reciprocal axes of the conventional cell.", "The remaining notes are on the crystal's structure and ground state.", "In our tests on compounds of Rh, Ir, Pd, Pt or Au with oxygen or a halogen, the gap in r²SCAN was typically 30 to 50% narrower than HSE06's, which may itself be too wide."], "caution": "Some of these results are doubtful; see the notes after them.", "values": {"electron_mass_mₑ": 7.1, "electron_masses_by_direction_mₑ": {"along b": 5.9, "along c": 7.3, "along a": 8.7}, "electron_density_of_states_mass_mₑ": 14, "effective_density_of_conduction_states_at_300_K_per_cm3": 1.2e+21, "conduction_bottom_at": "near k = (0.25, 0.42, 0)", "distance_to_the_next_conduction_band_eV": 0.23, "hole_mass_mₑ": 9.2, "hole_masses_by_direction_mₑ": {"along b": 6.7, "along c": 11, "along a": 11}, "hole_density_of_states_mass_mₑ": 8.7, "effective_density_of_valence_states_at_300_K_per_cm3": 6.5e+20, "valence_top_at": "Γ", "distance_to_the_next_valence_band_eV": 0.09}, "structure": {"cell": {"a": 9.159, "b": 9.426, "c": 5.794}, "sites": [["Pd", "8a", 0, 0, 0], ["F", "16b", 0.1132, 0.0894, 0.7807], ["F", "16b", 0.1144, 0.0915, 0.2589]], "relaxed_in": "r²SCAN", "starting_structure": "a measured one from the Crystallography Open Database"}, "ground_state": {"method": "r²SCAN", "program": "dft", "energy_above_hull_meV_per_atom": 0, "magnetic_order": "none"}, "notes_on_the_results": {"notes": ["HSE06 puts the conduction bottom at Γ, so the electrons' masses may differ from these.", "The gap of these bands, 1.29 eV, is well under HSE06's with spin–orbit coupling, 2.98, so their edges may be other states than the real ones, or have other shapes."], "on_the_method": {"known_error": "We have no test on bands as narrow as its electrons' and holes', whose masses depend strongly on the functional, and whose real carriers often hop as small polarons."}}, "run_times": {"this_property": ["r²SCAN single point with band energies, 2 runs (10 atoms, 72 k-points): 6 s (bands at 1 k-point) and 13 s (bands at 95 k-points) on 4 vCPUs (AMD EPYC).", "r²SCAN single point with band energies, 4 runs (10 atoms, 72 k-points): from 7 s (bands at 200 k-points) to 19 s (bands at 320 k-points) on 16 vCPUs, summing to 45 s.", "BoltzTraP2, band interpolation and Boltzmann transport (10 atoms, 6 bands, 540 irreducible k-points): 8 s on 4 vCPUs (AMD EPYC).", "Together these used 14 vCPU-minutes."]}}